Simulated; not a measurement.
{"formula": "TiNb3Al4", "space_group": "Pmn2_1", "property": "relaxed structure and formation energy", "method": {"name": "r²SCAN", "program": "dft", "known_error": "On alloys and other crystals with few anions or none in our tests, it missed measured formation enthalpies by 0.05 eV per atom and volumes by 1.5% on average. Its competing phases and elements may have used any of our builds. Put on one zero, their energies agreed within 0.13 meV per atom in nine of ten, but about one magnetic run in fifty ended in another state."}, "notes": ["A learned potential took the relaxation's first steps, and DFT finished it. No distortion of lower symmetry was looked for, except any that an order of spins or orbitals brings, so the crystal may be unstable against one.", "The hull is built from a list of measured and predicted phases of these elements, in the same method. Most of those were relaxed by a learned potential and then loosely by DFT, which in a few left the potential's cell as it was.", "In our tests the cohesive energies of 22 transition metals missed by 0.4 eV per atom on average, and a compound carries its elements' errors in proportion.", "The states at the Fermi level are averaged over about 0.1 eV.", "A label such as Nb1 counts that element's sites, in the structure's order.", "The formation energy is relative to ω-Ti (lower in r²SCAN than its usual form), bcc Nb and fcc Al.", "Our list of phases has no other structure of this formula, so none was compared."], "structure": {"cell": {"a": 9.044, "b": 5.756, "c": 5.095}, "sites": [["Ti", "2a", 0, 0.1145, 0], ["Nb", "2a", 0, 0.6286, 0.0965], ["Nb", "4b", 0.2177, 0.1202, 0.3874], ["Al", "2a", 0, 0.3969, 0.5784], ["Al", "2a", 0, 0.8419, 0.5922], ["Al", "4b", 0.2437, 0.3791, 0.892]], "relaxed_in": "r²SCAN", "before_relaxation": {"source": "a calculated one from the Alexandria database", "space_group": "Pmn2_1", "cell": {"a": 9.106, "b": 5.762, "c": 5.111}, "sites": [["Ti", "2a", 0, 0.1129, 0], ["Nb", "2a", 0, 0.628, 0.0904], ["Nb", "4b", 0.2203, 0.121, 0.3823], ["Al", "2a", 0, 0.395, 0.572], ["Al", "2a", 0, 0.8442, 0.5861], ["Al", "4b", 0.2431, 0.3783, 0.8862]]}}, "values": {"formation_energy_eV_per_atom": -0.313, "energy_above_hull_meV_per_atom": 102, "cohesive_energy_eV_per_atom": 5.11, "band_gap_eV": 0.0, "states_at_fermi_level_per_eV_per_atom": 0.62, "unenhanced_sommerfeld_coefficient_mJ_per_K2_per_mol_of_atoms": 1.45, "density_g_per_cm3": 5.44, "volume_Å3_per_atom": 16.58, "magnetic_order": "none", "dimensions_of_bonding": 3, "is_polar": true, "nearest_neighbours_Å": {"Al–Al": 2.56, "Ti–Al": 2.6, "Nb–Al": 2.71}, "neighbours": {"Ti": "4 Al (1 at 2.60, 1 at 2.69 and 2 at 2.74 Å) and 6 Nb at 2.79 to 3.00 Å", "Nb1": "8 Al at 2.76 to 2.96 Å, 2 Ti at 2.84 and 3.00 Å and 2 Nb at 3.12 Å [anticuboctahedron]", "Nb2": "7 Al at 2.71 to 2.98 Å, 2 Ti at 2.79 and 2.94 Å and 3 Nb (2 at 2.96 and 1 at 3.12 Å) [anticuboctahedron]", "Al1": "5 Al (1 at 2.56, 2 at 2.72 and 2 at 2.82 Å), 1 Ti at 2.69 Å and 4 Nb (2 at 2.71, 1 at 2.79 and 1 at 2.96 Å)", "Al2": "3 Al (1 at 2.56 and 2 at 2.83 Å), 1 Ti at 2.60 Å and 6 Nb at 2.74 to 2.97 Å", "Al3": "5 Al at 2.72 to 2.90 Å, 1 Ti at 2.74 Å and 6 Nb at 2.76 to 2.98 Å [anticuboctahedron]"}, "lowest_mixture_of_other_formulas": [{"formula": "TiNbAl2", "space_group": "P4/mmm", "share_of_atoms": 0.5, "formation_energy_eV_per_atom": -0.428, "structure_is_from": "Alexandria"}, {"formula": "Nb2Al", "space_group": "P4_2/mnm", "share_of_atoms": 0.3, "formation_energy_eV_per_atom": -0.349, "structure_is_from": "the Materials Project"}, {"formula": "NbAl3", "space_group": "I4/mmm", "share_of_atoms": 0.2, "formation_energy_eV_per_atom": -0.481, "structure_is_from": "the Materials Project"}], "energy_above_that_mixture_meV_per_atom": 102}, "notes_on_the_results": {"notes": ["No lower state came from starting with parallel or opposed spins."]}, "run_times": {"relaxation_and_ground_state": ["The learned potential PET-MAD, first guess at the structure, which DFT may not use (16 atoms): 13 s on 4 vCPUs (Intel Xeon).", "r²SCAN single point, 4 runs (16 atoms): from 14 s (36 k-points, spin-polarised) to 16 s (144 k-points, light settings) on 4 vCPUs (AMD EPYC), summing to 61 s.", "r²SCAN single point, 9 runs: from 10 s (16 atoms, 120 k-points, spin-polarised, light settings) to 32 s (32 atoms, 72 k-points, spin-polarised, light settings) on 16 vCPUs, summing to 2.8 min.", "r²SCAN relaxation (16 atoms, 150 k-points, 6 steps): 17 s on 16 vCPUs (AMD EPYC).", "r²SCAN single point with band energies (16 atoms, 180 k-points, bands at 165 k-points): 16 s on 16 vCPUs (AMD EPYC).", "Together these used 59 vCPU-minutes."]}}